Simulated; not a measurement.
{"material": "LuIrSn", "space_group": "P-62m (189)", "method": "Plane-wave PAW DFT in our DFT code, on a perfect, fully ordered crystal, which may really be disordered, or stable only at another pressure or temperature. The main method, r²SCAN, relaxed it at 0 K within its space group, and searched its primitive cell for a lower electronic or magnetic state. Its Fermi surface is in r²SCAN, PBEsol, LAK (the meta-GGA of Lebeda, Aschebrock and Kümmel), HSE06 and r²SCAN with spin–orbit coupling, all from that structure and any moments, with no further search. Spin–orbit coupling is left out unless it's named. The interpolated bands were cut into sheets at a row of energies, for a thermal mean at 295 K, and Chambers's formula was summed over the electrons' semiclassical orbits on them, without magnetic breakdown. Except in any section on phonons, the scattering isn't calculated. Every state is assumed to have either the same mean free path λ or the same relaxation time, whose size then cancels from the weak-field Hall coefficient. In r²SCAN, PBEsol, LAK and r²SCAN with spin–orbit coupling the sheets are the program's coarser ones, since the run with the usual ones failed. The Hall tensors for assumed scattering in r²SCAN, PBEsol, LAK and r²SCAN with spin–orbit coupling, at 295 K, and any bands' parts of them, come instead from further runs, in which our own code summed the weak-field limit of Chambers's formula over the sheets' triangles, with no orbits. Those sheets were cut at the usual accuracy, though in r²SCAN, PBEsol, LAK and r²SCAN with spin–orbit coupling without the program's optional refinement.", "definitions": "The Hall tensor R is that of E = (R B) × J, and is negative for electrons. Its mean is a third of its trace. The Hall density is 1/|eR|, from that mean, and counts the carriers only for a single round pocket. ρλ is the resistivity times an equal path, and its mean is that of the mean conductivity. The Hall mobility is the size of the mean R over the mean resistivity, so in an anisotropic metal it mixes directions. It's left out where the anisotropy is extreme, or puts it above the mobility for every choice of axes. The ballistic conductance is per area of the named plane. x lies along a, y in the plane of a and b, and z at right angles to both.", "tests": "Our tests, as shares of a Hall tensor's largest component (or of 0.5e-10 m³/C, if that is more), for assumed scattering: in the main method, finer meshes and sheets moved about 4,000 metals' tensors at 0 K by a median 0.3%, about one in 100 by over 10%, and the worst by 56%. Our own sum over the triangles stands in for the orbits where the usual sheets failed, where ρλ differs over tenfold between directions, or where the tensors at 0 and 295 K lie very far apart. In PBEsol, VASP with BoltzTraP2 repeated 131 cells of up to 8 atoms within a median 2.5% for equal paths and 5% for equal times, though a tenth were over about 20% off, and the worst 73%. The finer settings moved the mean transverse magnetoresistance at 100 T nm by a median 0.3% of itself and up to 20%, where it's over 0.001%. HSE06's k-mesh is twice as coarse as the others', and neither it nor the phonons' meshes were tested.", "lab_check": "Our Hall coefficients missed their lab check, which was fixed beforehand for equal paths. In 15 nonmagnetic compounds at room temperature, two of them silicides and none an aluminide, the main method's differed from the measured ones by a median 59%, with one sign wrong, and 5 of 14 elements' signs were wrong too. For equal times the compounds' differed by 57%, with no sign wrong. With the phonons' own scattering they differed by 39%, with no sign wrong, in the 14 that gave a value. Most of the measurements are of films or were read off figures, and three doubtful ones were left out. Other studies of three of our worst misses, which we looked for only afterwards, differ from those used by up to tenfold and lie nearer to ours, so these figures may overstate our errors up to twofold.", "series": ["Crystals in P-62m with 1+2 Ir, 3 Sn and 3 X in the primitive cell: Hall coefficients", "Crystals in P-62m with 3 Lu, 3 Sn and 1+2 X in the primitive cell: Hall coefficients"], "doubts": ["Some of these results are doubtful; see the notes after them."], "with_the_phonons'_scattering": "Its phonons weren't calculated, so its stability is unchecked too.", "Hall_coefficient_at_295_K_for_assumed_scattering_1e-10_m3_C": {"r²SCAN": {"equal_mean_free_paths": {"field along a": -0.934, "field along c": 14.8, "mean": 4.32}, "equal_relaxation_times": {"field along a": 0.699, "field along c": 16.3, "mean": 5.89}}, "PBEsol": {"equal_mean_free_paths": {"field along a": -0.756, "field along c": 15.0, "mean": 4.5}, "equal_relaxation_times": {"field along a": 0.773, "field along c": 16.4, "mean": 5.98}}, "LAK": {"equal_mean_free_paths": {"field along a": -1.1, "field along c": 14.4, "mean": 4.07}, "equal_relaxation_times": {"field along a": 0.634, "field along c": 16.1, "mean": 5.79}}, "HSE06": {"equal_mean_free_paths": {"field along a": -0.328, "field along c": 13.5, "mean": 4.29}, "equal_relaxation_times": {"field along a": 0.958, "field along c": 15.3, "mean": 5.74}}, "r²SCAN with spin–orbit coupling": {"equal_mean_free_paths": {"field along a": -0.784, "field along c": 13.1, "mean": 3.84}, "equal_relaxation_times": {"field along a": 1.31, "field along c": 16.6, "mean": 6.41}}}, "its_mean_for_equal_paths": {"sign": "All 5 methods with a value have it positive, though they share that assumption.", "range_across_methods_1e-10_m3_C": 0.66, "as_percent_of_their_mean_size": 16.0}, "from_that_mean": {"r²SCAN": {"sign": "as of holes", "Hall_density_1e22_per_cm3": 1.45, "Hall_density_per_atom": 0.292, "Hall_mobility_for_each_nm_of_path_cm2_V_s": 2.51}, "PBEsol": {"sign": "as of holes", "Hall_density_1e22_per_cm3": 1.39, "Hall_density_per_atom": 0.281, "Hall_mobility_for_each_nm_of_path_cm2_V_s": 2.65}, "LAK": {"sign": "as of holes", "Hall_density_1e22_per_cm3": 1.53, "Hall_density_per_atom": 0.31, "Hall_mobility_for_each_nm_of_path_cm2_V_s": 2.43}, "HSE06": {"sign": "as of holes", "Hall_density_1e22_per_cm3": 1.46, "Hall_density_per_atom": 0.294, "Hall_mobility_for_each_nm_of_path_cm2_V_s": 2.36}, "r²SCAN with spin–orbit coupling": {"sign": "as of holes", "Hall_density_1e22_per_cm3": 1.63, "Hall_density_per_atom": 0.329, "Hall_mobility_for_each_nm_of_path_cm2_V_s": 1.97}}, "by_band_in_r²SCAN_for_equal_paths": {"about": "The bands near the Fermi level, upwards in energy, but for those with next to no part. Two that a screw axis sticks together on a face of the zone count as one.", "bands": [{"percent_of_the_conductivity": 13.1, "part_of_the_mean_Hall_coefficient_1e-10_m3_C": 1.64}, {"percent_of_the_conductivity": 27.5, "part_of_the_mean_Hall_coefficient_1e-10_m3_C": 1.09}, {"percent_of_the_conductivity": 34.6, "part_of_the_mean_Hall_coefficient_1e-10_m3_C": 2.81}, {"percent_of_the_conductivity": 19.2, "part_of_the_mean_Hall_coefficient_1e-10_m3_C": -0.205}, {"percent_of_the_conductivity": 5.5, "part_of_the_mean_Hall_coefficient_1e-10_m3_C": -1.02}]}, "magnetoresistance": {"about": "The rise of the resistivity in a field, in % and to no finer than 0.001, for equal paths. It depends only on the field times the path. A mean is over fields and currents along x, y and z. These values have no lab check.", "transverse_mean": {"r²SCAN": {"100 T nm": 1.5, "1000 T nm": 33.0}, "PBEsol": {"100 T nm": 1.5, "1000 T nm": 34.0}, "LAK": {"100 T nm": 1.6, "1000 T nm": 35.0}, "HSE06": {"100 T nm": 1.5, "1000 T nm": 32.0}, "r²SCAN with spin–orbit coupling": {"100 T nm": 1.5, "1000 T nm": 33.0}}, "longitudinal_mean": {"r²SCAN": {"100 T nm": 0.73, "1000 T nm": 14.0}, "PBEsol": {"100 T nm": 0.71, "1000 T nm": 14.0}, "LAK": {"100 T nm": 0.76, "1000 T nm": 14.0}, "HSE06": {"100 T nm": 0.7, "1000 T nm": 13.0}, "r²SCAN with spin–orbit coupling": {"100 T nm": 0.68, "1000 T nm": 13.0}}, "in_r²SCAN_at_100_T_nm": {"field along x": {"current along x": 1.0, "current along y": 2.5, "current along z": 1.6}, "field along y": {"current along x": 2.5, "current along y": 1.0, "current along z": 1.6}, "field along z": {"current along x": 0.49, "current along y": 0.49, "current along z": 0.12}}}, "Fermi_surface": {"r²SCAN": {"rho_lambda_1e-16_ohm_m2": {"along a": 26.1, "along c": 10.2, "mean": 17.2}, "mean_speed_1e5_m_s": 4.99, "ballistic_conductance_1e15_S_m2": {"(0001)": 0.598, "(10-10)": 0.315, "(11-20)": 0.315, "(10-11)": 0.546}}, "PBEsol": {"rho_lambda_1e-16_ohm_m2": {"along a": 26.2, "along c": 9.97, "mean": 17.0}, "mean_speed_1e5_m_s": 4.65, "ballistic_conductance_1e15_S_m2": {"(0001)": 0.61, "(10-10)": 0.315, "(11-20)": 0.316, "(10-11)": 0.556}}, "LAK": {"rho_lambda_1e-16_ohm_m2": {"along a": 25.4, "along c": 9.95, "mean": 16.8}, "mean_speed_1e5_m_s": 5.04, "ballistic_conductance_1e15_S_m2": {"(0001)": 0.613, "(10-10)": 0.324, "(11-20)": 0.322, "(10-11)": 0.56}}, "HSE06": {"rho_lambda_1e-16_ohm_m2": {"along a": 26.2, "along c": 11.2, "mean": 18.1}, "mean_speed_1e5_m_s": 6.02, "ballistic_conductance_1e15_S_m2": {"(0001)": 0.554, "(10-10)": 0.311, "(11-20)": 0.312, "(10-11)": 0.507}}, "r²SCAN with spin–orbit coupling": {"rho_lambda_1e-16_ohm_m2": {"along a": 28.9, "along c": 11.8, "mean": 19.5}, "mean_speed_1e5_m_s": 4.48, "ballistic_conductance_1e15_S_m2": {"(0001)": 0.524, "(10-10)": 0.284, "(11-20)": 0.284, "(10-11)": 0.477}}}, "at_0_K": {"Hall_coefficient_1e-10_m3_C": {"r²SCAN": {"equal_mean_free_paths": {"field along a": -1.98, "field along c": 15.3, "mean": 3.79}, "equal_relaxation_times": {"field along a": 0.736, "field along c": 16.4, "mean": 5.94}}}, "largest_change_of_a_component_with_finer_meshes_and_sheets_in_r²SCAN": {"equal_mean_free_paths": {"1e-10_m3_C": 0.03, "percent_of_the_largest_component": 0.2}, "equal_relaxation_times": {"1e-10_m3_C": 0.04, "percent_of_the_largest_component": 0.2}}}, "copper_calculated_likewise": {"Hall_coefficient_at_295_K_1e-10_m3_C": {"with_the_phonons'_scattering": {"r²SCAN": -0.399, "PBEsol": -0.389, "RPBE": -0.477}, "equal_mean_free_paths": {"r²SCAN": -0.357, "PBEsol": -0.358, "LAK": -0.35, "HSE06": -0.375}, "equal_relaxation_times": {"r²SCAN": -0.452, "PBEsol": -0.453, "LAK": -0.444, "HSE06": -0.472}}, "transverse_magnetoresistance_at_100_T_nm_percent": {"r²SCAN": 0.027, "PBEsol": 0.027, "LAK": 0.027, "HSE06": 0.028}}, "structure_in_r²SCAN": {"conventional_cell": {"lengths_A": [7.462, 7.462, 3.7724], "angles_deg": [90.0, 90.0, 120.0]}, "primitive_vectors_A": [[7.462, 0.0, 0.0], [-3.731, 6.4623, 0.0], [0.0, 0.0, 3.7724]], "fractional_sites": [["Lu", 0.4018, 0.0, 0.0], ["Lu", 0.0, 0.4018, 0.0], ["Lu", 0.5982, 0.5982, 0.0], ["Ir", 0.0, 0.0, 0.0], ["Ir", 0.3333, 0.6667, 0.5], ["Ir", 0.6667, 0.3333, 0.5], ["Sn", 0.7349, 0.0, 0.5], ["Sn", 0.0, 0.7349, 0.5], ["Sn", 0.2651, 0.2651, 0.5]]}, "notes_on_the_results": {"doubts": ["In HSE06 the program warned of a possible lower state, with a gap or unpaired spins, though true metals can get that warning too. None was searched for.", "For a field along at least one axis, the Hall coefficient's sign depends on the scattering.", "In r²SCAN its ρλ differs 2.6-fold between directions, so a polycrystal's Hall coefficient can lie far from this mean."]}, "run_times": ["r²SCAN relaxation of the crystal, with a search for lower electronic states, in our DFT code (9 atoms): 145 s on 32 vCPUs (AMD EPYC).", "r²SCAN Fermi sheets at 295 K, with their orbits in a magnetic field, in our DFT code, in which at least one calculation stopped for want of memory: 167 s on 16 vCPUs (Intel Xeon).", "r²SCAN Fermi sheets at 295 K, with their orbits in a magnetic field, in our DFT code (9 atoms): 73 s on 16 vCPUs (Intel Xeon).", "r²SCAN Fermi sheets at 0 K, with their orbits in a magnetic field, in our DFT code, 2 runs (9 atoms): 44 to 117 s each on 16 vCPUs (AMD EPYC 9755, Intel Xeon).", "PBEsol Fermi sheets at 295 K, with their orbits in a magnetic field, in our DFT code, in which at least one calculation stopped for want of memory: 191 s on 16 vCPUs (Intel Xeon).", "PBEsol Fermi sheets at 295 K, with their orbits in a magnetic field, in our DFT code (9 atoms): 20 s on 16 vCPUs (AMD EPYC 9R45).", "LAK Fermi sheets at 295 K, with their orbits in a magnetic field, in our DFT code, in which at least one calculation stopped for want of memory: 222 s on 16 vCPUs (Intel Xeon).", "LAK Fermi sheets at 295 K, with their orbits in a magnetic field, in our DFT code (9 atoms): 80 s on 16 vCPUs (Intel Xeon).", "HSE06 Fermi sheets at 295 K, with their orbits in a magnetic field, in our DFT code (9 atoms): 351 s on 16 vCPUs (Intel Xeon).", "r²SCAN with spin–orbit coupling Fermi sheets at 295 K, with their orbits in a magnetic field, in our DFT code, in which at least one calculation stopped for want of memory: 282 s on 16 vCPUs (Intel Xeon).", "r²SCAN with spin–orbit coupling Fermi sheets at 295 K, with their orbits in a magnetic field, in our DFT code (9 atoms): 96 s on 16 vCPUs (AMD EPYC).", "r²SCAN Fermi sheets at 295 K, for the sum over their triangles, in our DFT code (9 atoms): 157 s on 16 vCPUs (Intel Xeon).", "PBEsol Fermi sheets at 295 K, for the sum over their triangles, in our DFT code (9 atoms): 60 s on 16 vCPUs (AMD EPYC).", "LAK Fermi sheets at 295 K, for the sum over their triangles, in our DFT code (9 atoms): 107 s on 16 vCPUs (AMD EPYC).", "r²SCAN with spin–orbit coupling Fermi sheets at 295 K, for the sum over their triangles, in our DFT code, in which at least one calculation stopped for want of memory: 130 s on 16 vCPUs (AMD EPYC).", "r²SCAN with spin–orbit coupling Fermi sheets at 295 K, for the sum over their triangles, in our DFT code (9 atoms): 161 s on 32 vCPUs (Intel Xeon)."]}